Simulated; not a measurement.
{"formula": "Ba2AgGa3Al4", "space_group": "P-4m2", "property": "Bader charges", "method": {"name": "r²SCAN, with Bader's analysis of the density", "program": "our DFT code", "known_error": "In our tests on over 100 crystals, our DFT code's and VASP's mean charges of an element differed by 0.01 e in the median, and by about 0.3 e at most, in perchlorates, where our DFT code's match a calculation with all the electrons."}, "notes": ["Sites are numbered by element in the order of the structure's list, and are given only where an element's atoms differ by 0.05 e or more.", "A Bader charge is not an oxidation state: in a salt it's usually smaller, and in an alloy it also counts how the atoms share the space.", "Our own script averages the atoms' charges, and gives any maximum of the density on a bond between two like atoms of a non-metal or metalloid to those atoms.", "Electrons between the atoms, as in an electride, count as an atom's unless the density has a maximum there."], "values": {"mean_charges_e": {"Ba": 1.17, "Ag": -1.15, "Ga": -1.34, "Al": 0.71}, "charges_of_unlike_sites_e": {"Ga1": -1.01, "Ga2": -1.51, "Al1": 0.65, "Al2": 0.65, "Al3": 0.77}, "mean_basin_volumes_Å3": {"Ba": 26.2, "Ag": 26.9, "Ga": 28.0, "Al": 16.2}}, "structure": {"cell": {"a": 4.531, "c": 11.118}, "sites": [["Ba", "2g", 0, 0.5, 0.2521], ["Ag", "1a", 0, 0, 0], ["Ga", "1b", 0.5, 0.5, 0], ["Ga", "2g", 0, 0.5, 0.6317], ["Al", "1c", 0.5, 0.5, 0.5], ["Al", "1d", 0, 0, 0.5], ["Al", "2g", 0, 0.5, 0.8745]], "relaxed_in": "r²SCAN", "starting_structure": "a calculated one from the Alexandria database"}, "ground_state": {"method": "r²SCAN", "program": "our DFT code", "energy_above_hull_meV_per_atom": 30, "magnetic_order": "none"}, "run_times": {"this_property": ["Our DFT code, r²SCAN single point with Bader charges (10 atoms, 384 k-points): 27 s on 4 vCPUs (AMD EPYC)."]}}